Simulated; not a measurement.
{"formula": "Pd2ZnIn4", "space_group": "R-3m", "property": "relaxed structure and formation energy", "method": {"name": "r²SCAN", "program": "dft", "known_error": "On alloys and other crystals with few anions or none in our tests, it missed measured formation enthalpies by 0.05 eV per atom and volumes by 1.5% on average. Its competing phases and elements may have used any of our builds. Put on one zero, their energies agreed within 0.13 meV per atom in nine of ten, but about one magnetic run in fifty ended in another state."}, "notes": ["A learned potential took the relaxation's first steps, and DFT finished it. No distortion of lower symmetry was looked for, except any that an order of spins or orbitals brings, so the crystal may be unstable against one.", "The hull is built from a list of measured and predicted phases of these elements, in the same method. Most of those were relaxed by a learned potential and then loosely by DFT, which in a few left the potential's cell as it was.", "In our tests the cohesive energies of 22 transition metals missed by 0.4 eV per atom on average, and a compound carries its elements' errors in proportion.", "The states at the Fermi level are averaged over about 0.1 eV.", "A label such as In1 counts that element's sites, in the structure's order.", "The formation energy is relative to fcc Pd (ferromagnetic in r²SCAN, unlike the real metal; the moments lower that metal by about 10 meV per Pd atom), hcp Zn and tetragonal In.", "Our list of phases has no other structure of this formula, so none was compared."], "values": {"formation_energy_eV_per_atom": -0.357, "energy_above_hull_meV_per_atom": 79, "cohesive_energy_eV_per_atom": 3.11, "band_gap_eV": 0.0, "states_at_fermi_level_per_eV_per_atom": 0.39, "unenhanced_sommerfeld_coefficient_mJ_per_K2_per_mol_of_atoms": 0.92, "density_g_per_cm3": 8.19, "volume_Å3_per_atom": 21.37, "magnetic_order": "none", "dimensions_of_bonding": 3, "is_polar": false, "nearest_neighbours_Å": {"Pd–Zn": 2.56, "Pd–In": 2.74}, "neighbours": {"Pd": "1 Zn at 2.56 Å and 7 In (3 at 2.74, 3 at 2.76 and 1 at 2.84 Å)", "Zn": "2 Pd at 2.56 Å (180° apart) and 6 In at 2.91 Å", "In1": "4 Pd (3 at 2.74 and 1 at 2.84 Å) and 6 In (3 at 3.08 and 3 at 3.34 Å)", "In2": "3 Pd at 2.76 Å, 3 Zn at 2.91 Å and 3 In at 3.34 Å"}, "lowest_mixture_of_other_formulas": [{"formula": "Pd3In7", "space_group": "Im-3m", "share_of_atoms": 0.816, "formation_energy_eV_per_atom": -0.458, "structure_is_from": "the Materials Project"}, {"formula": "PdZn3", "space_group": "I4/mmm", "share_of_atoms": 0.131, "formation_energy_eV_per_atom": -0.376, "structure_is_from": "the Materials Project"}, {"formula": "Pd2Zn11", "space_group": "I-43m", "share_of_atoms": 0.053, "formation_energy_eV_per_atom": -0.261, "structure_is_by_analogy": true}], "energy_above_that_mixture_meV_per_atom": 79}, "structure": {"cell": {"a": 4.374, "c": 27.083}, "sites": [["Pd", "6c", 0, 0, 0.0945], ["Zn", "3a", 0, 0, 0], ["In", "6c", 0, 0, 0.1994], ["In", "6c", 0, 0, 0.3863]], "relaxed_in": "r²SCAN", "before_relaxation": {"source": "a calculated one from the Alexandria database", "space_group": "R-3m", "cell": {"a": 4.406, "c": 27.561}, "sites": [["Pd", "6c", 0, 0, 0.0945], ["Zn", "3a", 0, 0, 0], ["In", "6c", 0, 0, 0.1992], ["In", "6c", 0, 0, 0.3864]]}}, "notes_on_the_results": {"notes": ["No lower state came from starting with parallel or opposed spins."]}, "run_times": {"relaxation_and_ground_state": ["The learned potential PET-MAD, first guess at the structure, which DFT may not use (7 atoms): 12 s on 4 vCPUs (AMD EPYC).", "r²SCAN single point, 9 runs: from 5 s (7 atoms, 64 k-points, spin-polarised) to 15 s (7 atoms, 722 k-points) on 4 vCPUs, summing to 82 s.", "r²SCAN single point, 2 runs (14 atoms, 128 k-points, spin-polarised, light settings): 9 s each on 16 vCPUs (AMD EPYC).", "r²SCAN relaxation, 2 runs (7 atoms): 8 s (338 k-points, 5 steps) and 13 s (722 k-points, 3 steps) on 16 vCPUs (AMD EPYC).", "r²SCAN single point with band energies (7 atoms, 392 k-points, bands at 156 k-points): 11 s on 4 vCPUs (AMD EPYC).", "Together these used 17 vCPU-minutes."]}}